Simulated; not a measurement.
{"formula": "KCuCl2", "space_group": "R-3m", "property": "relaxed structure and formation energy", "method": {"name": "r²SCAN+rVV10", "program": "dft"}, "notes": ["A learned potential took the relaxation's first steps, and DFT finished it. No distortion of lower symmetry was looked for, except any that an order of spins or orbitals brings, so the crystal may be unstable against one.", "The hull is built from a list of measured and predicted phases of these elements, in the same method. Most of those were relaxed by a learned potential and then loosely by DFT, which in a few left the potential's cell as it was.", "In our tests the cohesive energies of 22 transition metals missed by 0.4 eV per atom on average, and a compound carries its elements' errors in proportion.", "The formation energy is relative to bcc K, fcc Cu and Cl₂ molecules.", "Our list of phases has no other structure of this formula, so none was compared.", "r²SCAN binds monovalent Cu in halides too weakly against divalent Cu and the metal, by 0.3 to 0.5 eV for each Cu atom in our tests against measurement. So it makes the real CuCl, CuBr and CuI unstable, and halides with less Cu too stable.", "r²SCAN+rVV10 puts Cu's and Ag's filled d levels too high, so such a compound's gap is typically 1 to 2 eV too narrow, and can close."], "structure": {"cell": {"a": 4.653, "c": 21.659}, "sites": [["K", "3a", 0, 0, 0], ["Cu", "3b", 0, 0, 0.5], ["Cl", "6c", 0, 0, 0.4036]], "relaxed_in": "r²SCAN+rVV10", "before_relaxation": {"source": "a calculated one from the Alexandria database", "space_group": "R-3m", "cell": {"a": 4.908, "c": 21.377}, "sites": [["K", "3a", 0, 0, 0], ["Cu", "3b", 0, 0, 0.5], ["Cl", "6c", 0, 0, 0.4016]]}}, "values": {"formation_energy_eV_per_atom": -1.357, "energy_above_hull_meV_per_atom": 110, "cohesive_energy_eV_per_atom": 3.28, "band_gap_eV": 3.38, "gap_is_direct": false, "least_direct_gap_eV": 3.5, "density_g_per_cm3": 2.13, "volume_Å3_per_atom": 33.84, "magnetic_order": "none", "dimensions_of_bonding": 3, "is_polar": false, "nearest_neighbours_Å": {"Cu–Cl": 2.09, "K–Cl": 3.09}, "neighbours": {"K": "6 Cl at 3.09 Å [KCl₆ octahedron, angles 82 to 98°]", "Cu": "2 Cl at 2.09 Å (180° apart)", "Cl": "1 Cu at 2.09 Å and 3 K at 3.09 Å"}, "lowest_mixture_of_other_formulas": [{"formula": "K2Cu2Cl5", "space_group": "Ima2", "share_of_atoms": 0.75, "formation_energy_eV_per_atom": -1.447, "structure_is_from": "Alexandria"}, {"formula": "KCl", "space_group": "Fm-3m", "share_of_atoms": 0.167, "formation_energy_eV_per_atom": -2.288, "structure_is_from": "the Materials Project"}, {"formula": "Cu", "share_of_atoms": 0.083}], "energy_above_that_mixture_meV_per_atom": 110}, "notes_on_the_results": {"notes": ["No moments survive from a start with parallel spins.", "The band gap is indirect, from the zone-boundary point k = (0, 0, 1.5) to Γ. The least direct gap lies at Γ. Here k is in the reciprocal axes of the conventional cell."], "on_the_method": {"known_error": "On compounds with a large volume per atom in our tests, it missed measured formation enthalpies by 0.06 eV per atom and volumes by 1.7% on average. Its competing phases and elements may have used any of our builds. Put on one zero, their energies agreed within 0.13 meV per atom in nine of ten, but about one magnetic run in fifty ended in another state."}}, "run_times": {"relaxation_and_ground_state": ["The learned potential PET-MAD, first guess at the structure, which DFT may not use (4 atoms): 14 s on 4 vCPUs (AMD EPYC).", "r²SCAN+rVV10 single point, 2 runs (4 atoms): 10 s (108 k-points, spin-polarised) and 11 s (320 k-points) on 4 vCPUs (Intel Xeon).", "r²SCAN+rVV10 relaxation (4 atoms, 108 k-points, 6 steps): 16 s on 4 vCPUs (Intel Xeon).", "r²SCAN+rVV10 single point with band energies, 2 runs (4 atoms, 108 k-points): 10 s (bands at 6 k-points) and 12 s (bands at 49 k-points) on 4 vCPUs (Intel Xeon).", "Together these used 4.9 vCPU-minutes."]}}